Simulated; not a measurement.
{"step": "Co(acac)3* → Co(acac)2* + acac*", "covered_by": "CH3*, 6 in the cell, or 4.0 a nm²", "abbreviations": {"acac": "acetylacetonate, C5H7O2"}, "face": "CoSi₂(111)", "about": "Part of a network of reactions for the thermal atomic layer deposition of CoSi2 on itself. The slab was cut from the crystal at rev-vdW-DF2's lattice (a = 5.349 Å), and is 10.7 Å thick, with its lowest 50% of atoms held and Si outermost. In rev-vdW-DF2 it had the lowest surface energy of 18 endings of 9 low-index faces that aren't polar, each in its smallest cell, at chemical potentials midway between those of the film's equilibria with its two neighbouring solids. In rev-vdW-DF2's tests of this slab with Cl, CO and an adatom, a finer k-mesh than the energies' moved an energy of adsorption by up to 0.02 eV (1.6%), a wider cell (where the site was the same) by 0.01 eV (1.2%), and more held layers by 0.09 eV (7.5%), where the percentages are of those energies' mean size.", "method": "Plane-wave PAW DFT in our DFT code. rev-vdW-DF2 made the structures and vibrations, from starts that learned potentials proposed, and r²SCAN+rVV10, optB88-vdW and RPBE are single points on those structures. optB88-vdW is close kin to rev-vdW-DF2, so their agreement shows little. RPBE has no dispersion, so it binds large fragments too weakly, to the slab and to each other. A star marks what is adsorbed. Energies are electronic, with no zero-point energy unless they say so. PET-MAD ran with D3 dispersion. The slab is Co48Si96, with its lowest 72 atoms held, in a cell of 1.49 nm² by 32.5 Å, with a dipole correction. Its k-mesh is 2×2 shifted for structures and 3×3 shifted for energies, which are extrapolated from a Gaussian smearing of 0.2 eV. Each energy had a search for lower electronic states. rev-vdW-DF2's also tested for a magnet, and the other methods have spin only where it found one. In a bond or a structure the slab's atoms are marked (s) and the layer's (l), and z is from the slab's highest atom under the layer alone. Atoms count as bonded within 1.22 times the sum of their covalent radii plus 0.1 Å, and hollows of different stacking aren't told apart. Wavenumbers are with the slab held still, so by the reduced mass the stretch of a bond to one of its atoms is too low, by up to about half where that atom is much the lighter. The layer is held still too, so the stretch of a heavy atom's bond to one of its light atoms can be several times too low. The layer's copies are spectators, and whatever the equation names is added to them. Every structure has that same count, which stay whole on the slab but are arranged anew, and its energy is taken against the layer alone, as its own search arranged it, which needn't be the lowest way. What is added can squeeze the spectators into the rest of a small cell, which can cost more than on a wide face at this coverage. Only a metal atom that is added, bare or in a complex, may bond to spectators, and not if one of its ligands is their like. Any other bond to one counts as another species, and so as another step. Whether such a layer would form, or last at a process's temperature, isn't tested here. Each reactant and product is at its lowest found, in a cell of its own with the whole layer. But Co(acac)3* was sought by landing the free molecule, so a lower form may lie behind a barrier. A path may pass through such a form, and the values still count from the given one.", "the_layer_alone_in_rev-vdW-DF2": {"copies_by_their_bonds": {"C to 1 Si": 6}}, "search": "The learned potential PET-MAD began 64 scans, tried tops in 96 further arrangements of the spectators, and refined the lowest. DFT tried 3 of its lowest paths, and a lower one may exist. Moves between sites, of the spectators too, are taken to be faster than the step.", "known_errors": ["Against 15 barriers of small molecules on Ru, Rh, Ir and NiAl, derived from measurements (three are those of functionals that match molecular beams, one of them RPBE), the mean absolute error was 0.41 eV (46% of the mean size) in rev-vdW-DF2, 0.50 (55%) in r²SCAN+rVV10, 0.35 (39%) in optB88-vdW and 0.16 (18%) in RPBE. On average rev-vdW-DF2 put the 7 from the gas 0.56 eV (77%) too low, the 5 splittings on the surface 0.29 eV (31%) too low and the 3 recombinations 0.28 eV (22%) too high. In rev-vdW-DF2, 29 differences between them of over 0.2 eV (0.87 on average) were 58% off, and 86% had the right sign. So rev-vdW-DF2 missed our pass mark (0.2 eV and 25%, with differences under 50% off and 85% right in sign). RPBE met it. Trends between faces are barely tested. No measured case had a halogen, a precursor or a large ligand, or was on Mo or a silicide.", "In all 26 whole reactions that were checked against tabulated enthalpies (of metal halides, carbonyls and RuO₄), all four methods put the way from the gaseous precursor to the film too far uphill, by a mean 1.6 to 1.9 eV a molecule (47% to 57% of the mean size). Their spread doesn't show this error, and how it's shared among the steps is unknown.", "That check is of clean faces. Among spectators only two values were checked, water's binding among O on Ru and CO's barrier to burning among O on Rh (with 0.44 of a layer, against the measured 0.5), and the mean absolute error was 0.18 eV (20% of the mean size) in rev-vdW-DF2, 0.33 (37%) in r²SCAN+rVV10, 0.18 (21%) in optB88-vdW and 0.27 (30%) in RPBE. These are too few for a pass.", "A lower arrangement may exist. A fragment that is no step's reactant has seldom had such a start.", "Of 161 random states and tops on covered faces, a search twice as long from another seed found one lower by over 0.1 eV for 29 (18%), by 1.12 eV at most, and only a higher one for 25. It found one for 1 of the 2 that had none.", "In 14 random cases with no spin in the narrower cells, VASP's r²SCAN+rVV10 gave the saddles' heights over their two ends within 0.008 eV of this program's on average (1.0% of their mean size), and 0.04 eV at worst."], "outcome": "The top is a saddle that was converged on DFT's forces, with a negative curvature along its mode. DFT relaxations from its two sides gave the structures before and after it. Those could stop at 0.05 eV/Å, so either may be a shelf and no true minimum. It's the highest point of a path of several stages, not all of which DFT followed. The reactants are still whole on both sides of this saddle, so it only changes how they're bound. A further search went on from there towards the products, and its top lies 0.83 eV lower in rev-vdW-DF2, though that is no converged saddle.", "top_above_the_reactants_eV": {"covered": {"rev-vdW-DF2": 1.11, "r²SCAN+rVV10": 0.57, "optB88-vdW": 1.3, "RPBE": 2.61, "range": "2.04 eV, 146% of their mean size (0.73 eV without RPBE)"}, "clean": {"rev-vdW-DF2": 0.71, "r²SCAN+rVV10": 1.0, "optB88-vdW": 0.58, "RPBE": 0.05}}, "top_above_the_free_molecule_eV": {"covered": {"rev-vdW-DF2": 0.36, "r²SCAN+rVV10": -0.26, "optB88-vdW": 0.24, "RPBE": 3.04, "range": "3.30 eV, 338% of their mean size (0.62 eV without RPBE)", "signs": "differ"}, "clean": {"rev-vdW-DF2": -0.22, "r²SCAN+rVV10": -0.28, "optB88-vdW": -0.5, "RPBE": 1.59}}, "rates": {"about": "By transition-state theory, at kT/h over the highest in free energy of the top and the two sides, with no tunnelling, diffusion or count of equivalent paths. Where two fragments meet, a constant is per site, and is to be multiplied by both coverages. The adsorbate's atoms vibrate harmonically on a rigid slab, with imaginary modes and those under 50 cm⁻¹ raised to that, which understates the entropy of what is loosely bound. They leave out the layer's own vibrations and the entropy of its arrangements. The products apart have no energy here, so no rise to them is counted.", "°C": [200, 300, 400], "forward": {"rev-vdW-DF2_zero_point_change_to_the_top_eV": -0.05, "rev-vdW-DF2_prefactor_over_the_top_at_300_°C_per_s": "5.2e+11", "log10_rate_constant_per_s": {"rev-vdW-DF2": [0.4, 2.4, 3.8], "r²SCAN+rVV10": [6.1, 7.1, 7.8], "optB88-vdW": [-1.7, 0.7, 2.4], "RPBE": [-15.6, -10.8, -7.5], "range": [21.7, 17.9, 15.3], "range_without_RPBE": [7.8, 6.4, 5.4]}}, "from_the_gas": {"about": "Of an ideal gas that is trapped at every collision, and then either leaves or takes this step, on 15 sites a nm². It assumes a free way to where the path begins, which may be a ready hole in the layer, so the real chance may be orders of magnitude lower.", "collisions_per_site_and_s_at_10_Pa": [4300.0, 3900.0, 3600.0], "log10_chance_per_collision_if_the_way_in_is_free": {"rev-vdW-DF2": [-11.5, -10.7, -10.1], "r²SCAN+rVV10": [-4.9, -5.2, -5.5], "optB88-vdW": [-10.2, -9.6, -9.2], "RPBE": [-40.0, -34.2, -30.2], "range": [35.1, 29.0, 24.7], "range_without_RPBE": [6.6, 5.5, 4.6]}}}, "in_rev-vdW-DF2": {"apart": {"Co(acac)3*": "it lies clear of the slab", "Co(acac)2*": "Co to 1 Co and 2 Si; C to 1 Co and 1 Si; O to 1 Si (×3); C to 1 Si"}, "along_the_path": {"before": {"eV_against_the_top_on_the_structures_mesh": -1.05, "parting_Co1–O15_Å": 1.89, "bonded": "it lies clear of the slab"}, "top": {"eV_against_the_top_on_the_structures_mesh": 0.0, "parting_Co1–O15_Å": 1.91, "bonded": "O to 1 Si"}, "after": {"eV_against_the_top_on_the_structures_mesh": -0.18, "parting_Co1–O15_Å": 1.94, "bonded": "O to 1 Si"}}, "at_the_top": {"bonds_to_the_slab_Å": {"O7–Si(s)": [2.15]}, "own_bonds_Å": {"C2–C6": 1.49, "C6–O7": 1.33, "C6–C8": 1.39, "C8–C10": 1.41, "C10–C11": 1.5, "Co1–O15": 1.91, "C10–O15": 1.27, "C16–C20": 1.51, "Co1–O21": 1.89, "C20–O21": 1.28, "C20–C22": 1.4, "C22–C24": 1.4, "C24–C25": 1.5, "Co1–O29": 1.89, "C24–O29": 1.29, "C30–C34": 1.5, "Co1–O35": 1.89, "C34–O35": 1.28, "C34–C36": 1.41, "C36–C38": 1.4, "C38–C39": 1.51, "Co1–O43": 1.9, "C38–O43": 1.28}, "bader_charge_e": -0.33, "bader_charges_e": {"Co1": 1.37, "C2": -0.01, "C6": 0.66, "O7": -1.18, "C8": -0.02, "C10": 0.8, "C11": 0.01, "O15": -1.07, "C16": 0.02, "C20": 0.75, "O21": -1.08, "C22": -0.04, "C24": 0.74, "C25": 0.01, "O29": -1.07, "C30": -0.01, "C34": 0.75, "O35": -1.07, "C36": -0.05, "C38": 0.74, "C39": 0.02, "O43": -1.05}, "work_function_eV": {"the_layer_alone": 4.39, "with_it": 3.48}, "moment_of_the_cell_μB": 0.33, "wavenumbers_cm-1": "122i 33 37 47 52 54 65 70 76 79 83 90 95 99 112 141 150 157 159 164 172 181 186 193 215 222 232 236 256 263 270 283 289 341 357 367 396 429 431 437 447 458 526 538 541 550 614 622 633 647 649 662 674 682 748 754 758 900 932 935 936 936 942 987 998 1000 1000 1005 1007 1010 1011 1013 1014 1016 1018 1170 1178 1186 1247 1265 1273 1325 1335 1338 1339 1342 1343 1344 1386 1391 1405 1409 1410 1413 1417 1418 1418 1422 1423 1426 1438 1446 1507 1511 1513 1533 1539 1550 2899 2927 2943 2947 2951 2955 2990 2999 3005 3006 3011 3012 3031 3037 3041 3047 3048 3050 3097 3110 3111", "to_the_nearest_spectators_Å": ["H32–H(l) 2.15", "H28–H(l) 2.26", "H33–H(l) 2.37"], "structure_Å": "Co1 0.00 0.00 3.80; C2 -3.88 0.54 2.55; H3 -3.51 1.56 2.40; H4 -4.38 0.24 1.61; H5 -4.64 0.53 3.35; C6 -2.74 -0.36 2.88; O7 -1.61 -0.22 2.19; C8 -2.90 -1.27 3.91; H9 -3.92 -1.41 4.28; C10 -1.88 -1.96 4.60; C11 -2.22 -3.15 5.45; H12 -3.30 -3.25 5.62; H13 -1.69 -3.09 6.42; H14 -1.86 -4.06 4.94; O15 -0.66 -1.62 4.58; C16 -2.27 2.76 5.94; H17 -3.20 2.80 5.36; H18 -2.04 3.77 6.30; H19 -2.44 2.09 6.79; C20 -1.17 2.21 5.06; O21 -1.32 0.99 4.71; C22 -0.11 3.03 4.65; H23 -0.07 4.05 5.03; C24 0.80 2.67 3.65; C25 1.78 3.70 3.16; H26 1.98 3.55 2.09; H27 1.41 4.72 3.33; H28 2.73 3.58 3.71; O29 0.86 1.52 3.08; C30 2.77 -2.92 2.86; H31 3.40 -3.51 3.54; H32 1.98 -3.56 2.44; H33 3.38 -2.58 2.01; C34 2.14 -1.76 3.57; O35 1.20 -1.16 2.92; C36 2.61 -1.42 4.84; H37 3.46 -1.98 5.23; C38 2.07 -0.41 5.65; C39 2.71 -0.06 6.96; H40 1.97 -0.11 7.77; H41 3.07 0.98 6.92; H42 3.56 -0.72 7.20; O43 1.02 0.26 5.38; Si(s) -1.78 -0.23 0.05; H(l) 2.44 -5.64 2.22; H(l) 4.23 2.72 2.25; H(l) 5.17 -1.06 2.31"}}, "notes": ["Co(acac)3* is bound differently on the clean face (C to 1 Si; C to 1 Co; O to 1 Si), so the two faces' values are of unlike states.", "Co(acac)2* is bound differently on the clean face (Co to 1 Si; C to 1 Si (×2); O to 1 Co and 1 Si), so the two faces' values are of unlike states.", "On the clean face, the reactants are still whole on both sides of the saddle, so it only changes how they're bound. ", "In RPBE the reactant lies above the free molecule at this structure, so barriers and rates from that state mean little there."], "doubts": ["Some of these results are doubtful; see the notes after them."], "notes_on_the_results": {"doubts": ["Co(acac)2*, with the layer, moves an atom of the slab by about 0.92 Å, so it doesn't simply lie on the face as that was cut.", "The top, with the layer, moves an atom of the slab by about 0.86 Å, so it doesn't simply lie on the face as that was cut."]}, "run_times": ["a search for a fragment's layers with the learned potential PET-MAD (224 atoms): 6,232 s on 16 vCPUs (AMD EPYC).", "anneals by molecular dynamics, and relaxations with a learned potential, and not DFT (168 atoms): 100 s on one shared H100.", "relaxations with a learned potential, and not DFT (168 atoms): 1 s on one shared H100.", "rev-vdW-DF2 relaxation of a slab in our DFT code, 5 runs (168 atoms): 196 to 982 s each on 16 vCPUs (AMD EPYC, Intel Xeon).", "rev-vdW-DF2 single point on a slab in our DFT code, with a search for lower electronic states, 3 runs (168 atoms): 81 to 915 s each on 16 vCPUs (AMD EPYC, Intel Xeon).", "a search for a fragment's poses with the learned potential PET-MAD (187 atoms): 3,023 s on 16 vCPUs (AMD EPYC).", "a search for a step's saddles with the learned potential PET-MAD, 3 runs (187 to 211 atoms): 7,483 to 10,416 s each on 16 vCPUs (AMD EPYC, Intel Xeon).", "a search for a fragment's poses among spectators with the learned potential PET-MAD (211 atoms): 1,624 s on 16 vCPUs (AMD EPYC).", "rev-vdW-DF2 search for a saddle and its ends in our DFT code, with the learned potential PET-MAD choosing the steps, 2 runs (211 atoms): 11,949 to 12,309 s each on 16 vCPUs (Intel Xeon).", "r²SCAN+rVV10 single point on a slab in our DFT code, with a search for lower electronic states (168 atoms): 334 s on 16 vCPUs (AMD EPYC).", "optB88-vdW single point on a slab in our DFT code, with a search for lower electronic states (168 atoms): 110 s on 16 vCPUs (AMD EPYC).", "RPBE single point on a slab in our DFT code, with a search for lower electronic states (168 atoms): 176 s on 16 vCPUs (Intel Xeon).", "rev-vdW-DF2 single point on a slab in our DFT code, with a search for lower electronic states (211 atoms): 893 s on 32 vCPUs (Intel Xeon).", "r²SCAN+rVV10 single point on a slab in our DFT code, with a search for lower electronic states (211 atoms): 896 s on 32 vCPUs (AMD EPYC).", "optB88-vdW single point on a slab in our DFT code, with a search for lower electronic states (211 atoms): 609 s on 32 vCPUs (Intel Xeon).", "RPBE single point on a slab in our DFT code, with a search for lower electronic states (211 atoms): 380 s on 32 vCPUs (AMD EPYC).", "rev-vdW-DF2 force constants of an adsorbate by finite differences in our DFT code, 8 runs (211 atoms): 1,049 to 3,152 s each on 16 vCPUs (AMD EPYC, Intel Xeon)."]}